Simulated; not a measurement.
{"formula": "Ti9O2N4", "space_group": "P-3c1", "property": "surface energy and work function", "of": {"face": "(1 0 -1 0)", "terminations": ["Ti3N2, with Ti3N2 at 1.47 Å beneath it as cut", "Ti3O2, with Ti3N2 at 1.50 Å beneath it as cut"]}, "method": {"name": "r²SCAN on a slab", "program": "dft", "known_error": "In our r²SCAN tests, work functions were 0.2 eV too low on average and up to 0.7 (37 faces of 16 crystals), and five elements' mean surface energies within 21% of measurement; compounds' are untested."}, "notes": ["The surface stress is rough: in our test on one face of a metal, it went from 0.8 to 1.9 N/m with the mesh and the thickness.", "The slab's two sides differ, so its energy and stress are their means, and any pair of numbers is in the order of the terminations.", "The slab is bare and stoichiometric. A learned potential (PET-OMat) chose its cut and starting positions, from which r²SCAN relaxed it, with its middle held. A reconstruction may have been missed, and no other thickness was tried."], "structure": {"cell": {"a": 5.17, "c": 14.412}, "sites": [["Ti", "6f", 0.3314, 0, 0.25], ["Ti", "12g", 0.0089, 0.3448, 0.5825], ["O", "4c", 0, 0, 0.1615], ["N", "4d", "1/3", "2/3", 0.1736], ["N", "4d", "1/3", "2/3", 0.4935]], "relaxed_in": "r²SCAN", "starting_structure": "a calculated one from the Alexandria database", "slab": {"atoms": 90, "thickness_A": 13.4, "surface_cell": {"a": 5.17, "b": 14.41, "gamma": 90.0}}}, "values": {"mean_surface_energy_J_per_m2": 2.4, "work_function_eV": [3.42, 3.4], "mean_tensile_surface_stress_averaged_over_directions_N_per_m": -0.3, "outer_atoms_move_out_from_slab_middle_A": [{"Ti": -0.07, "N": -0.07}, {"Ti": -0.15, "O": -0.04}]}, "ground_state": {"method": "r²SCAN", "program": "dft", "energy_above_hull_meV_per_atom": 42, "magnetic_order": "none"}, "notes_on_the_results": {"notes": ["The cut breaks 48.3 Ti–Ti (2.89 to 3.05 Å), 10.7 Ti–N (2.05 to 2.13 Å) and 10.7 Ti–O (2.10 to 2.14 Å) bonds per nm², for the two new faces together.", "Another cut of this face gives 2.52 J/m², as the mean of its two sides."]}, "run_times": {"this_property": ["The learned potential PET-OMat, first guess at the structure, which DFT may not use (30 atoms): 10 s on 4 vCPUs (Intel Xeon).", "The learned potential PET-OMat, screening and relaxations of candidate slabs, 4 runs: from 50 s (at most 112 atoms, 1 face) to 3.4 min (at most 200 atoms, 8 faces) on 16 vCPUs, summing to 8.7 min.", "r²SCAN relaxation in a fixed cell, 2 runs (150 atoms, 15 k-points, cell with vacuum): 13 s (8 steps) and 15 s (10 steps) on one H100 GPU.", "r²SCAN single point, 2 runs: 5.2 min (30 atoms, 812 k-points) and 6.6 min (150 atoms, 28 k-points, cell with vacuum) on 16 vCPUs.", "r²SCAN single point (150 atoms, 28 k-points, cell with vacuum): 10 s on one H100 GPU.", "r²SCAN relaxation in a fixed cell, 5 runs (cell with vacuum): from 21 s (30 atoms, 49 k-points, 7 steps) to 6.3 min (150 atoms, 15 k-points, 7 steps) on 16 vCPUs, summing to 18 min.", "r²SCAN single point, 7 runs: from 21 s (30 atoms, 605 k-points) to 3.9 min (90 atoms, 44 k-points, cell with vacuum) on 16 vCPUs, summing to 16 min.", "r²SCAN single point (30 atoms, 660 k-points): 6 s on one H100 GPU.", "Together these used 15 vCPU-hours and 44 s of an H100.", "These runs were for 7 cuts of its faces together."]}}